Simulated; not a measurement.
{"what": "The passage of one Pt atom through monolayer h-BN with a single N vacancy.", "series": ["Metals through monolayer h-BN with a single N vacancy (the metal changes)", "Pt through openings in monolayer h-BN (the opening changes)"], "method": "Plane-wave PAW DFT in our DFT code, with a smooth cutoff about 570 eV, Gaussian smearing of 0.01 eV, a dipole correction and a search for lower electronic states at each minimum and top. Structures, and every value that names no other method, are from r²SCAN+rVV10 on Γ alone, at its own lattice constant. The values of HSE06+rVV10, rev-vdW-DF2, RPBE are single points at those structures, and not their own minima or saddles. HSE06's rVV10 has our DFT code's own fitted damping. RPBE has no dispersion. The periodic cell is neutral, with one guest, and the sheet free-standing, with no substrate, metal film or field. Energies are static, with no zero-point or thermal terms, and with collinear spin and no spin–orbit coupling.", "search": "The learned potential PET-MAD-S 1.6 proposed the structures: it dropped the atom on up to ten spots of each face (or of one, where they're alike) and put it at 16 random places in the sheet, all within 2.3 Å of the defect's middle, and relaxed 15 ways through, of which 1 had its minima relaxed in DFT. The minima and tops given here were then relaxed in r²SCAN+rVV10, with every atom free and the cell fixed, the tops by a climbing elastic band. The atom was also dropped into the widest channel in r²SCAN+rVV10 itself. The path is the lowest over all those hops, which may be joined through copies by symmetry. Hops that looked far lower than the highest weren't climbed. No path was tried on which the atom stays behind in place of one of the sheet's, so a lower route may exist.", "lab_check": "The barriers are unchecked, as we found no measured one for a metal's passage through a known opening. Against related measurements, mostly on supported sheets or bulk crystals, r²SCAN+rVV10 missed two of our marks. Taking a top under the free atom's energy plus 0.3 eV as passable, it gave 4 of 5 reported outcomes (3 of them inferred with DFT's help), but not the only one that was blocked, Au at bilayer silica. For K on graphene it gave a binding 46% (0.46 eV) stronger, and a height just over 7% lower, than those on graphite, against marks of 25% and 7%. It met our marks on 6 bond lengths in graphene's holes (1.2% off on average; 4 are EXAFS fits of N-doped carbon powders) and on adatoms' sites and magnetism (5 of 6 right, but not Co's site).", "known_errors": "The search can miss a lower path or minimum. A second one, with other random starts and twice the effort, moved 5 of 58 random cases' barriers by over 0.1 eV: one down by 0.4 eV (53%), and four up by 8 to 14%. Another learned potential led DFT to a barrier over 0.1 eV lower in 2 of 27 (by 4 to 5%), and to such a deeper minimum in 1 of 28 (by 7% of its binding). Cells about twice as large moved 10 barriers by 0.05 eV on average (1.5% of their mean, but 45% of the smallest), and their binding energies by up to 7%, though the cases that depend most on the k-mesh weren't among them. In 4 cases VASP, on the same structures, differed by up to 0.02 eV in the barrier (at most 8%) and up to 0.13 eV in the binding energy (29% of that one).", "definitions": "A minimum counts if the guest has pulled none of the sheet's atoms from its place and lies within 3.1 Å of the defect's axis, or else only where no other was found. A landing is the lowest such one that an atom dropped from that side relaxed into, which can lie within the sheet, or at which the proposed paths stopped at over 0.5 Å from the middle on that side, if the way from there has the same top. A barrier is the path's top over that landing, so it leaves out the energy to get away again afterwards. The binding energy is the free atom's and the empty sheet's, less that of the deepest minimum that counts, which needn't lie on the path. A height is over the sheet's middle plane, as that lies about the atom. The solid metal is fcc Pt.", "empty_sheet": {"cell": "B36N35", "unstrained_lattice_constant_A": 2.499, "faces_are_alike": false, "widest_straight_channel_radius_to_the_nuclei_A": 1.39, "buckling_A": 0.49, "cell_moment_muB": {"r²SCAN+rVV10": 1.0, "HSE06+rVV10": 1.0, "rev-vdW-DF2": 1.0, "RPBE": 1.0}, "highest_filled_and_lowest_empty_level_from_the_upper_vacuum_eV": {"r²SCAN+rVV10": [-3.67, -2.22], "HSE06+rVV10": [-3.92, -2.13]}, "about": "This is the lowest form that was found from starts near the plain cut. One whose atoms have hopped to other sites could be lower.", "largest_move_as_the_opening_relaxed_A": 0.35}, "free_atom_moment_muB": {"r²SCAN+rVV10": 2.0, "HSE06+rVV10": 2.0, "rev-vdW-DF2": 2.0, "RPBE": 2.0}, "outcome": "In r²SCAN+rVV10 the opening holds the atom 5.7 eV more tightly than the perfect sheet does, so getting away costs more than passing.", "energies": {"barrier_from_above_eV": {"r²SCAN+rVV10": 4.04, "HSE06+rVV10": 4.17, "rev-vdW-DF2": 4.02, "RPBE": 4.14}, "barrier_from_below_eV": {"r²SCAN+rVV10": 4.04, "HSE06+rVV10": 4.17, "rev-vdW-DF2": 4.02, "RPBE": 4.14}, "binding_energy_eV": {"r²SCAN+rVV10": 7.44, "HSE06+rVV10": 7.1, "rev-vdW-DF2": 7.13, "RPBE": 6.2}, "top_over_the_free_atom_eV": {"r²SCAN+rVV10": -3.41, "HSE06+rVV10": -2.93, "rev-vdW-DF2": -3.11, "RPBE": -2.06}, "deepest_minimum_over_the_solid_metal_eV": {"r²SCAN+rVV10": -1.33}, "top_over_the_solid_metal_eV": {"r²SCAN+rVV10": 2.7}, "deepest_minimum_over_an_adatom_on_the_perfect_sheet_eV": {"r²SCAN+rVV10": -5.74, "HSE06+rVV10": -5.55, "rev-vdW-DF2": -5.35, "RPBE": -5.17}, "top_over_an_adatom_on_the_perfect_sheet_eV": {"r²SCAN+rVV10": -1.7, "HSE06+rVV10": -1.38, "rev-vdW-DF2": -1.33, "RPBE": -1.03}}, "agreement": {"barrier_from_above": "The 4 functionals span 0.15 eV (4% of r²SCAN+rVV10's value), and agree on the sign.", "binding_energy": "The 4 functionals span 1.24 eV (17% of r²SCAN+rVV10's value), and agree on the sign.", "top_over_the_free_atom": "The 4 functionals span 1.35 eV (40% of r²SCAN+rVV10's value), and agree on the sign."}, "rates": {"about": "log₁₀ of the passages a second of an atom at the upper landing, by Arrhenius's law with an assumed, and not calculated, attempt frequency of 10¹³ per second. It leaves out getting away on the far side, and the atom's leaving by easier ways.", "at_100_C": {"r²SCAN+rVV10": -41.6, "HSE06+rVV10": -43.3, "rev-vdW-DF2": -41.3, "RPBE": -42.9, "spread_in_decades": 2.0}, "at_400_C": {"r²SCAN+rVV10": -17.2, "HSE06+rVV10": -18.2, "rev-vdW-DF2": -17.1, "RPBE": -18.0, "spread_in_decades": 1.1}}, "landing_from_above": {"height_A": 1.51, "nearest_neighbours_A": {"B": [2.0, 2.0, 2.0]}, "guest_hirshfeld_moment_muB": 0.64, "guest_bader_charge_e": -1.25, "largest_move_of_a_sheet_atom_A": 0.88, "cell_moment_muB": {"r²SCAN+rVV10": 1.0, "HSE06+rVV10": 1.0, "rev-vdW-DF2": 1.0, "RPBE": 1.0}, "highest_filled_and_lowest_empty_level_from_the_upper_vacuum_eV": {"r²SCAN+rVV10": [-3.81, -2.43], "HSE06+rVV10": [-3.97, -2.31]}}, "landing_from_below": {"height_A": -1.51, "nearest_neighbours_A": {"B": [2.0, 2.0, 2.0]}, "guest_hirshfeld_moment_muB": 0.64, "guest_bader_charge_e": -1.25, "largest_move_of_a_sheet_atom_A": 0.7, "cell_moment_muB": {"r²SCAN+rVV10": 1.0, "HSE06+rVV10": 1.0, "rev-vdW-DF2": 1.0, "RPBE": 1.0}, "highest_filled_and_lowest_empty_level_from_the_upper_vacuum_eV": {"r²SCAN+rVV10": [-3.61, -2.23], "HSE06+rVV10": [-3.79, -2.12]}}, "top_of_the_path": {"height_A": 0.31, "nearest_neighbours_A": {"B": [1.87, 1.87, 1.92]}, "guest_hirshfeld_moment_muB": 0.13, "guest_bader_charge_e": -1.26, "largest_move_of_a_sheet_atom_A": 1.53, "cell_moment_muB": {"r²SCAN+rVV10": 1.0, "HSE06+rVV10": 1.0, "rev-vdW-DF2": 1.0, "RPBE": 1.0}, "highest_filled_and_lowest_empty_level_from_the_upper_vacuum_eV": {"r²SCAN+rVV10": [-4.03, -2.45], "HSE06+rVV10": [-4.34, -2.33]}, "energy_of_bending_the_sheet_alone_eV": 3.73}, "path": {"about": "From above to below, in r²SCAN+rVV10. Energies count from the landing from above, and the images' include the smearing's entropy.", "steps": [{"minimum_eV": 0.0, "height_A": 1.51, "nearest_neighbours_A": {"B": [2.0, 2.0, 2.0]}}, {"hop": "climbed", "top_eV": 4.04, "images_height_A": [1.51, 1.4, 0.31, -0.89, -1.37, -1.47, -1.51], "images_eV": [0.0, 0.44, 4.04, 2.26, 0.64, 0.13, 0.0], "images_cell_moment_muB": [1.0, 1.0, 1.0, 1.0, 1.0, 1.0, 1.0]}, {"minimum_eV": 0.0, "height_A": -1.51, "nearest_neighbours_A": {"B": [2.0, 2.0, 2.0]}}], "crosses_this_far_from_the_axis_A": 0.2}, "structures": {"about": "Cartesian positions in Å, from r²SCAN+rVV10, of the guest and of 24 of the sheet's atoms about its way.", "cell": [[14.996, 0.0, 0.0], [-7.498, 12.987, 0.0], [0.0, 0.0, 14.0]], "empty": ["B -1.09 0.70 0.12", "B -2.47 2.87 -0.01", "N -1.21 2.15 -0.03", "B 1.24 -3.60 -0.13", "B 0.00 -1.43 -0.35", "N 1.23 -2.14 -0.17", "B 1.09 0.70 0.12", "N 2.39 0.00 0.14", "B 0.00 2.91 -0.05", "N 1.21 2.15 -0.03", "N 0.00 4.34 -0.08", "B 2.47 -1.44 0.01", "N 3.73 -2.16 0.04", "B 3.68 0.71 0.12", "B 2.47 2.87 -0.01", "N 3.72 2.15 0.07", "N -3.73 -2.16 0.03", "B -3.68 0.71 0.12", "N -2.39 0.00 0.14", "N -3.72 2.15 0.07", "B -1.24 -3.60 -0.13", "N 0.00 -4.33 -0.15", "B -2.47 -1.44 0.00", "N -1.23 -2.14 -0.17"], "landing_from_above": ["Pt 0.00 0.00 1.81", "B -1.33 0.77 0.53", "B -2.50 2.89 0.06", "N -1.26 2.18 0.24", "B 1.25 -3.62 0.06", "B 0.00 -1.54 0.53", "N 1.26 -2.18 0.24", "B 1.33 0.77 0.53", "N 2.52 0.00 0.24", "B 0.00 2.89 0.18", "N 1.26 2.18 0.24", "N 0.00 4.33 0.02", "B 2.51 -1.45 0.18", "N 3.75 -2.16 0.02", "B 3.76 0.72 0.07", "B 2.51 2.89 0.07", "N 3.75 2.17 0.02", "N -3.75 -2.16 0.01", "B -3.76 0.72 0.06", "N -2.52 0.00 0.23", "N -3.75 2.17 0.02", "B -1.25 -3.62 0.06", "N 0.00 -4.33 0.02", "B -2.51 -1.45 0.18", "N -1.26 -2.18 0.23"], "landing_from_below": ["Pt 0.00 0.00 -1.81", "B -1.33 0.77 -0.53", "B -2.51 2.89 -0.06", "N -1.26 2.18 -0.23", "B 1.25 -3.62 -0.06", "B 0.00 -1.54 -0.53", "N 1.26 -2.18 -0.24", "B 1.33 0.77 -0.53", "N 2.52 0.00 -0.24", "B 0.00 2.89 -0.18", "N 1.26 2.18 -0.24", "N 0.00 4.33 -0.02", "B 2.51 -1.45 -0.18", "N 3.75 -2.16 -0.02", "B 3.76 0.72 -0.06", "B 2.51 2.89 -0.06", "N 3.75 2.17 -0.02", "N -3.75 -2.16 -0.02", "B -3.76 0.72 -0.06", "N -2.52 0.00 -0.24", "N -3.75 2.17 -0.02", "B -1.25 -3.62 -0.07", "N 0.00 -4.33 -0.02", "B -2.51 -1.45 -0.18", "N -1.26 -2.18 -0.24"], "top_of_the_path": ["Pt 0.20 0.11 0.86", "B -1.50 0.85 0.59", "B -2.55 2.94 0.15", "N -1.33 2.27 0.51", "B 1.28 -3.68 0.15", "B -0.02 -1.72 0.59", "N 1.30 -2.28 0.51", "B 1.78 1.03 1.45", "N 2.66 0.00 0.80", "B 0.00 2.94 0.54", "N 1.33 2.31 0.80", "N 0.00 4.34 0.19", "B 2.55 -1.47 0.54", "N 3.76 -2.17 0.19", "B 3.81 0.72 0.28", "B 2.53 2.94 0.28", "N 3.76 2.17 0.16", "N -3.76 -2.17 -0.08", "B -3.81 0.73 0.02", "N -2.60 0.00 0.28", "N -3.77 2.18 -0.01", "B -1.28 -3.67 0.02", "N 0.00 -4.36 -0.01", "B -2.53 -1.46 0.18", "N -1.30 -2.26 0.28"]}, "run_times": ["relaxation with r²SCAN+rVV10 in our DFT code (2 atoms): 4 s on 8 vCPUs (AMD EPYC).", "starting structures, relaxed by the learned potential PET-MAD-S 1.6 (71 atoms): 65 s on 4 vCPUs (AMD EPYC).", "r²SCAN+rVV10 relaxations in our DFT code, with searches for lower electronic states, 19 runs (71 to 72 atoms): 63 to 160 s each on 16 vCPUs (AMD EPYC).", "a search for resting places and paths, by the learned potential PET-MAD-S 1.6 (72 atoms): 647 s on 8 vCPUs (AMD EPYC).", "r²SCAN+rVV10 climbing elastic band in our DFT code, with a search for lower electronic states at its top (72 atoms): 656 s on 16 vCPUs (Intel Xeon).", "single points in our DFT code, with searches for lower electronic states, by r²SCAN+rVV10, rev-vdW-DF2, RPBE, 5 runs (1 to 72 atoms): 81 to 229 s each on 16 vCPUs (AMD EPYC).", "HSE06+rVV10 single point in our DFT code, started from r²SCAN+rVV10's, with searches for lower electronic states, 5 runs (1 to 72 atoms): 17 to 45 s each on one H200.", "single points in our DFT code, with searches for lower electronic states, by r²SCAN+rVV10 (71 atoms): 95 s on 16 vCPUs (AMD EPYC).", "r²SCAN+rVV10 relaxation of the solid metal in our DFT code (1 atoms): 10 s on 8 vCPUs (AMD EPYC)."]}